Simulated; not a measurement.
{"material": "VRh on 4H-SiC(0001)", "family": "contacts to silicon carbide", "design": {"semiconductor": "4H-SiC", "face": "(0001)", "contact": "VRh"}, "name": "VRh on 4H-SiC(0001)", "semiconductor": "4H-SiC", "semiconductor_face": "(0001)", "contact": "VRh", "contact_structure": "relaxed from COD 1523175", "contact_space_group": "P4/mmm", "spin": "none, so any magnetic order is left out", "terminating_element": null, "segregated_element": null, "method": "Periodic cells of alternating semiconductor and contact, each with two interfaces and its own orientation of the contact, which takes the strain. The learned potential PET-MAD chose each cell's endings and arrangement. Our DFT code then relaxed all but the semiconductor's middle in r²SCAN (PAW, 480 eV). A barrier joins r²SCAN's Fermi level to the bulk's HSE06 band edges through the electrostatic potential in that middle, with spin–orbit coupling in the valence edge. It is the named face's, and the interface energy is the mean of that face's and the opposite one's. The interface energy is against the bulk semiconductor and the strained contact, whose strain energy is the learned potential's, at the chemical potentials given, which are in the middle of any range that is left free, and against the pure element for any added atoms. That with no reservoir has each cell at the potentials that favour it least, of those that the two crystals allow. A relaxation has settled once its forces are under 0.12 eV/Å and the next step promises under 0.03 eV, or once they are under 0.35 eV/Å and two steps have gained under 0.03 eV.", "check_against_measurements": {"summary": "This method failed its comparison with measurements on such contacts. Against 8 published barriers of cleanly laid or reacted contacts on bare 6H-SiC, it was 0.39 eV off (root mean square), and 0.18 eV too high on average. Seven more, on oxygen-covered 3C-SiC, were 0.71 eV too low. Over all 15, the difference between two contacts was 0.51 eV off, which is worse than the 0.41 eV of predicting none, and had the right sign in only 12 of 23 pairs that differ by 0.2 eV or more. Most compounds, and interface energies, are unchecked. The calculated gaps are 0.11 to 0.14 eV under the measured ones in Hara's thesis (Kyoto University). So these values are this method's, and aren't known to be a real contact's.", "properties": {}}, "notes": ["with one cell, the barrier is that of the arrangement found, and another search could give a different one", "on this polar face the barrier is rough, as the potential's slope in the semiconductor's middle is followed in a straight line to the face", "every interface is clean and at 0 K; the search lets the outer 3 to 4 Å of each crystal mix, which for a reactive metal can take up most or all of the contact, as that may be only 11 Å thick", "the search is short and can miss the lowest arrangement, and the barriers have no image lowering or band bending", "the k-mesh is shifted to leave out the zone's centre, so states at a band's very edge aren't sampled; a negative barrier means that the Fermi level lies in the band, and its size is rough", "VASP supplied the band edges' small steps from the k-mesh to the true extrema, and the spin–orbit shift", "the search could add or remove outer atoms, so the element that meets the contact needn't be the one that usually ends this face"], "electron_barrier_eV": 1.55, "hole_barrier_eV": 1.59, "hse06_band_gap_eV": 3.14, "interface_energy_J_per_m2": 0.51, "interface_energy_with_no_reservoir_J_per_m2": 1.61, "values_are": "means over the cells", "cells_without_a_result": 0, "barrier_standard_error_eV": 0.27, "barrier_standard_error_is": "from the 0.27 eV by which such a contact's cells usually scatter", "chemical_potentials_against_the_elements_eV": {"Si": -0.36, "C": -0.36, "V": -0.4, "Rh": -0.4}, "cells": [{"contact_face": "(101)", "contact_strains_percent": [1.8, -2.0], "area_angstrom2": 24.6, "formula": "C24Rh15Si29V11", "electron_barrier_eV": 1.55, "hole_barrier_eV": 1.59, "interface_energy_J_per_m2": 0.51, "rough_electron_barrier_at_the_opposite_face_eV": 1.18, "k_mesh": [6, 6, 1], "largest_force_eV_per_angstrom": 0.055, "relaxation_settled": true, "thickest_mixed_layer_angstrom": 0.9, "contact_atoms": 26, "contact_atoms_over_3.6_angstrom_from_the_semiconductors": 13, "structure_from_the_learned_potential": {"lattice_angstrom": [[0.0, 5.327, 0.0], [-4.614, -2.664, 0.0], [0.254, 0.093, 37.362]], "species": ["Rh", "V", "Rh", "V", "Si", "Rh", "Rh", "Rh", "Si", "Si", "Si", "C", "C", "C", "Si", "Si", "Si", "C", "C", "C", "Si", "Si", "Si", "C", "C", "C", "Si", "Si", "Si", "C", "C", "C", "Si", "Si", "Si", "C", "C", "C", "Si", "Si", "Si", "C", "C", "C", "Si", "Si", "Si", "C", "C", "C", "Si", "Si", "Si", "C", "C", "C", "Si", "Si", "Si", "V", "Si", "Rh", "Rh", "Rh", "V", "V", "Rh", "V", "V", "Rh", "Rh", "V", "V", "Rh", "Rh", "V", "V", "Rh", "Rh"], "cartesian_positions_angstrom": [[-2.508, 1.571, -13.975], [-2.574, -0.919, -13.634], [-4.788, 0.269, -14.057], [-4.76, 2.905, -13.509], [-1.517, 2.632, -12.138], [-3.447, -1.603, -11.251], [-1.57, 0.437, -11.354], [-4.246, 1.105, -11.364], [-0.314, 1.943, -9.73], [-2.804, 1.921, -9.738], [-1.515, 4.095, -9.747], [-0.008, 1.777, -7.867], [-3.075, 1.774, -7.872], [-1.533, 4.433, -7.88], [-3.081, -1.774, -7.251], [-4.611, 0.888, -7.24], [-1.54, 0.879, -7.244], [-1.538, 0.883, -5.352], [-3.076, -1.774, -5.357], [-4.611, 0.89, -5.351], [-4.613, -0.889, -4.722], [-1.538, 4.438, -4.72], [-3.074, 1.777, -4.722], [-4.614, -0.888, -2.836], [-1.538, 4.44, -2.836], [-3.076, 1.776, -2.836], [-3.076, 0.0, -2.205], [0.0, 0.0, -2.205], [-1.538, 2.664, -2.205], [-3.076, 0.0, -0.312], [0.0, 0.0, -0.312], [-1.538, 2.664, -0.312], [-4.614, -0.888, 0.312], [-1.538, 4.44, 0.312], [-3.076, 1.776, 0.312], [-4.614, -0.888, 2.199], [-1.538, 4.44, 2.199], [-3.076, 1.776, 2.199], [-1.538, 0.888, 2.83], [-3.076, -1.776, 2.83], [-4.614, 0.888, 2.83], [-1.541, 0.89, 4.727], [-3.073, -1.774, 4.727], [-4.614, 0.885, 4.727], [-4.613, -0.894, 5.35], [-1.532, 4.444, 5.349], [-3.083, 1.779, 5.349], [-4.612, -0.898, 7.243], [-3.087, 1.783, 7.24], [-1.526, 4.448, 7.242], [-1.538, 2.665, 7.844], [-3.074, 0.002, 7.854], [-4.614, 2.667, 7.911], [-1.549, 2.664, 9.706], [-3.077, 0.003, 9.725], [-0.017, 0.005, 9.893], [-3.042, 1.757, 10.38], [-0.01, 1.85, 10.42], [-1.591, 4.388, 10.438], [-4.416, 2.758, 12.45], [-2.225, 1.444, 12.74], [-0.057, 2.677, 12.682], [-2.203, -1.003, 12.707], [-1.496, 0.402, 14.973], [-3.818, 1.708, 14.66], [-1.473, 3.03, 14.709], [-3.762, -1.027, 14.99], [-4.903, -1.702, 17.147], [-2.595, -0.363, 17.138], [-4.936, 1.015, 16.873], [-2.63, 2.346, 16.892], [-4.17, 2.357, 19.188], [-1.865, 3.69, 19.193], [-4.165, -0.315, 19.189], [-1.856, 1.014, 19.187], [-3.431, 1.09, 21.184], [-1.139, 2.412, 21.21], [-3.4, 3.688, 21.555], [-1.089, 5.036, 21.552]]}, "structure_relaxed_in_r2scan": {"lattice_angstrom": [[0.0, 5.327, 0.0], [-4.614, -2.664, 0.0], [0.242, 0.039, 37.373]], "species": ["Rh", "V", "Rh", "V", "Si", "Rh", "Rh", "Rh", "Si", "Si", "Si", "C", "C", "C", "Si", "Si", "Si", "C", "C", "C", "Si", "Si", "Si", "C", "C", "C", "Si", "Si", "Si", "C", "C", "C", "Si", "Si", "Si", "C", "C", "C", "Si", "Si", "Si", "C", "C", "C", "Si", "Si", "Si", "C", "C", "C", "Si", "Si", "Si", "C", "C", "C", "Si", "Si", "Si", "V", "Si", "Rh", "Rh", "Rh", "V", "V", "Rh", "V", "V", "Rh", "Rh", "V", "V", "Rh", "Rh", "V", "V", "Rh", "Rh"], "cartesian_positions_angstrom": [[-2.598, 1.681, -13.988], [-2.624, -0.808, -13.632], [-4.883, 0.416, -14.092], [-4.825, 3.035, -13.549], [-1.499, 2.626, -12.179], [-3.447, -1.645, -11.271], [-1.586, 0.432, -11.319], [-4.264, 1.066, -11.334], [-0.296, 1.916, -9.741], [-2.798, 1.911, -9.733], [-1.522, 4.077, -9.741], [0.001, 1.77, -7.872], [-3.065, 1.764, -7.867], [-1.524, 4.419, -7.876], [-3.072, -1.786, -7.247], [-4.604, 0.878, -7.238], [-1.531, 0.871, -7.244], [-1.532, 0.879, -5.35], [-3.073, -1.779, -5.352], [-4.607, 0.884, -5.347], [-4.61, -0.893, -4.722], [-1.534, 4.434, -4.722], [-3.07, 1.772, -4.723], [-4.614, -0.888, -2.836], [-1.538, 4.44, -2.836], [-3.076, 1.776, -2.836], [-3.076, 0.0, -2.205], [0.0, 0.0, -2.205], [-1.538, 2.664, -2.205], [-3.076, 0.0, -0.312], [0.0, 0.0, -0.312], [-1.538, 2.664, -0.312], [-4.614, -0.888, 0.312], [-1.538, 4.44, 0.312], [-3.076, 1.776, 0.312], [-4.614, -0.888, 2.199], [-1.538, 4.44, 2.199], [-3.076, 1.776, 2.199], [-1.538, 0.888, 2.83], [-3.076, -1.776, 2.83], [-4.614, 0.888, 2.83], [-1.533, 0.89, 4.724], [-3.066, -1.774, 4.723], [-4.608, 0.885, 4.723], [-4.605, -0.894, 5.35], [-1.524, 4.444, 5.348], [-3.075, 1.779, 5.349], [-4.597, -0.897, 7.24], [-3.072, 1.78, 7.237], [-1.515, 4.445, 7.237], [-1.522, 2.664, 7.846], [-3.057, -0.001, 7.855], [-4.601, 2.664, 7.908], [-1.514, 2.657, 9.703], [-3.043, 0.0, 9.724], [0.013, 0.003, 9.889], [-3.003, 1.754, 10.364], [0.026, 1.855, 10.438], [-1.566, 4.375, 10.452], [-4.346, 2.673, 12.435], [-2.203, 1.349, 12.736], [-0.082, 2.604, 12.728], [-2.232, -1.085, 12.725], [-1.511, 0.355, 14.984], [-3.85, 1.711, 14.642], [-1.474, 3.004, 14.736], [-3.77, -1.06, 15.025], [-4.934, -1.7, 17.169], [-2.647, -0.348, 17.173], [-4.976, 1.034, 16.872], [-2.665, 2.348, 16.896], [-4.231, 2.4, 19.196], [-1.923, 3.726, 19.189], [-4.232, -0.277, 19.184], [-1.914, 1.046, 19.184], [-3.501, 1.126, 21.147], [-1.213, 2.463, 21.191], [-3.466, 3.731, 21.544], [-1.167, 5.094, 21.535]]}}], "notes_on_the_results": {"notes": ["the search could add or remove atoms at the chemical potentials given, as if from a reservoir, and the interface energy includes what that gained; had the two crystals been their only source, with pure elements left over, the same cells would give 1.61 J/m², or less if those elements reacted in turn"]}, "run_times": ["structure search with the learned potential PET-MAD, 8 runs (79 to 187 atoms): 487 to 1,354 s each on 16 vCPUs (AMD EPYC, Intel Xeon).", "r²SCAN relaxation in our DFT code (79 atoms): 106 s on 16 vCPUs (AMD EPYC).", "r²SCAN single point in our DFT code (79 atoms): 392 s on 16 vCPUs (Intel Xeon)."]}